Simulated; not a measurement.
{"formula": "K2MgFeCl6", "space_group": "C2/m", "property": "band gap", "method": {"name": "HSE06, without phonons or spin–orbit coupling", "program": "dft", "known_error": "In our tests on 44 magnetic insulators of 3d metals, HSE06 missed the measured gap, mostly an edge of absorption, by 0.7 eV on average, and was usually too wide."}, "notes": ["Whether the gap is direct is judged in the zone of the magnetic cell, which is twice as large as the crystal's primitive cell and folds its bands.", "Excitations within a partly filled d shell can absorb light far below this gap.", "The remaining notes are on the crystal's structure and ground state.", "r²SCAN+U can choose the wrong magnetic order, or give one to a crystal that really has none.", "With a U, an order of the d orbitals can distort a crystal far more than it really does."], "structure": {"cell": {"a": 9.686, "b": 10.165, "c": 6.862, "beta": 134.59}, "sites": [["K", "4g", 0, 0.2492, 0], ["Mg", "2c", 0, 0, 0.5], ["Fe", "2d", 0, 0.5, 0.5], ["Cl", "4h", 0, 0.2482, 0.5], ["Cl", "4i", 0.198, 0, 0.9977], ["Cl", "4i", 0.3057, 0, 0.6033]], "relaxed_in": "r²SCAN+U (U = 2.5 eV on Fe)", "starting_structure": "a calculated one from the Alexandria database"}, "values": {"band_gap_eV": 3.94, "gap_type": "indirect", "least_direct_gap_eV": 4.01, "sizes_of_the_largest_moments_within_atomic_spheres_μB": {"Fe": 3.61}}, "ground_state": {"method": "r²SCAN+U", "program": "dft", "energy_above_hull_meV_per_atom": 24, "band_gap_eV": 3.23, "magnetic_order": "antiferromagnetic"}, "notes_on_the_results": {"notes": ["The remaining notes are on the crystal's structure and ground state.", "The crystal's relaxation began in space group R-3 with 10 atoms in the primitive cell, and didn't keep that symmetry."]}, "run_times": {"this_property": ["HSE06 single point with band energies (20 atoms, 12 k-points, bands at 6 k-points, spin-polarised): 63 s on 16 vCPUs (Intel Xeon)."]}}